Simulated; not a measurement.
{"formula": "Cs3LaF7", "space_group": "Cm", "property": "relaxed structure and formation energy", "method": {"name": "r²SCAN", "program": "dft", "known_error": "On oxides and halides in our tests, it missed measured formation enthalpies by 0.07 eV per atom and volumes by 1% on average. Its competing phases and elements may have used any of our builds. Put on one zero, their energies agreed within 0.13 meV per atom in nine of ten, but about one magnetic run in fifty ended in another state."}, "notes": ["DFT took every step of the relaxation. No distortion of lower symmetry was looked for, except any that an order of spins or orbitals brings, so the crystal may be unstable against one.", "The hull is built from a list of measured and predicted phases of these elements, in the same method. Most of those were relaxed by a learned potential and then loosely by DFT, which in a few left the potential's cell as it was.", "A label such as Cs1 counts that element's sites, in the structure's order.", "The formation energy is relative to bcc Cs, double hcp La and F₂ molecules.", "Our list of phases has no other structure of this formula, so none was compared.", "Where the moments lie on non-metals, the gap in r²SCAN can be far narrower than a hybrid functional's.", "r²SCAN can choose the wrong magnetic order, or give one to a crystal that really has none."], "caution": "Some of these results are doubtful; see the notes after them.", "structure": {"cell": {"a": 9.859, "b": 9.025, "c": 7.627, "beta": 125.84}, "sites": [["Cs", "2a", 0, 0, 0], ["Cs", "4b", -0.014, 0.2749, 0.4499], ["La", "2a", 0.4816, 0, 0.9439], ["F", "2a", 0.2421, 0, 0.5582], ["F", "2a", 0.326, 0, 0.084], ["F", "2a", 0.6406, 0, 0.8092], ["F", "4b", 0.1327, 0.313, 0.191], ["F", "4b", 0.3527, 0.2256, 0.7237]], "relaxed_in": "r²SCAN", "before_relaxation": {"source": "a calculated one from the Alexandria database", "space_group": "Cm", "cell": {"a": 9.414, "b": 9.696, "c": 7.61, "beta": 123.17}, "sites": [["Cs", "2a", 0, 0, 0], ["Cs", "4b", 0.0106, 0.267, 0.5142], ["La", "2a", 0.4699, 0, 0.9861], ["F", "2a", 0.1673, 0, 0.7278], ["F", "2a", 0.3668, 0, 0.2071], ["F", "2a", 0.6252, 0, 0.829], ["F", "4b", 0.1534, 0.3295, 0.2349], ["F", "4b", 0.3853, 0.2215, 0.8123]]}}, "values": {"formation_energy_eV_per_atom": -3.186, "energy_above_hull_meV_per_atom": 72, "cohesive_energy_eV_per_atom": 4.29, "band_gap_eV": 0.73, "gap_is_direct": false, "least_direct_gap_eV": 0.74, "density_g_per_cm3": 4.05, "volume_Å3_per_atom": 25.01, "magnetic_order": "ferromagnetic", "kind_of_order_is_decided_in_this_method": false, "net_moment_μB_per_formula_unit": 1.0, "dimensions_of_bonding": 3, "is_polar": true, "nearest_neighbours_Å": {"F–F": 2.31, "La–F": 2.31, "Cs–F": 2.89}, "neighbours": {"Cs1 and Cs2": "7 F at 2.89 to 3.45 Å [more F from 3.59 Å]", "La": "7 F at 2.31 to 2.47 Å [distorted LaF₇ pentagonal bipyramid]", "F1": "2 F at 2.31 Å, 1 La at 2.47 Å and 3 Cs (2 at 3.28 and 1 at 3.45 Å)", "F2, F3 and F4": "1 La at 2.31 to 2.33 Å and 3 Cs at 2.89 to 3.09 Å", "F5": "1 F at 2.31 Å, 1 La at 2.47 Å and 3 Cs (1 at 2.96, 1 at 3.02 and 1 at 3.05 Å)"}, "lowest_mixture_of_other_formulas": [{"formula": "Cs2LaF5", "space_group": "Pnma", "share_of_atoms": 0.727, "formation_energy_eV_per_atom": -3.711, "structure_is_from": "Alexandria"}, {"formula": "CsF2", "space_group": "I4/mmm", "share_of_atoms": 0.273, "formation_energy_eV_per_atom": -2.049, "structure_is_from": "Alexandria"}], "energy_above_that_mixture_meV_per_atom": 72}, "notes_on_the_results": {"notes": ["The lowest orders that were compared lie within 1 meV per magnetic atom of each other, so in this method the crystal would order only below about 10 K, if at all, unless other pairs of spins couple more strongly.", "The crystal's relaxation moved far from the starting structure.", "Started from a learned potential's guess instead, DFT relaxes the crystal into another form, which isn't clearly lower.", "The magnetic order is undecided, since the lowest states are too close to rank with confidence.", "The band gap is indirect, from Γ to a point near k = (0.94, 0.38, −0.47). Both edges of the gap belong to the minority spin. The least direct gap within one spin lies at Γ. Here k is in the reciprocal axes of the conventional cell."]}, "run_times": {"relaxation_and_ground_state": ["The learned potential PET-MAD, first guess at the structure, which DFT may not use (11 atoms): 18 s on 4 vCPUs (AMD EPYC).", "r²SCAN single point, 18 runs (11 atoms): from 15 s (45 k-points, light settings) to 54 s (75 k-points, spin-polarised, light settings) on 4 vCPUs (Intel Xeon), summing to 9.1 min.", "r²SCAN single point, 24 runs (spin-polarised): from 10 s (22 atoms, 24 k-points, light settings) to 32 s (11 atoms, 192 k-points) on 16 vCPUs (Intel Xeon), summing to 7.6 min.", "r²SCAN relaxation, 5 runs (11 atoms, spin-polarised): from 11 s (75 k-points, 2 steps) to 2.5 min (147 k-points, 15 steps) on 16 vCPUs (Intel Xeon), summing to 3.9 min.", "r²SCAN single point (11 atoms, 45 k-points, spin-polarised, light settings): 51 s on 4 vCPUs (Intel Xeon).", "r²SCAN single point, 5 runs (22 atoms, 24 k-points, spin-polarised, light settings): 18 to 49 s each on 16 vCPUs (Intel Xeon), summing to 2.7 min.", "r²SCAN single point with band energies, 2 runs (11 atoms, 144 k-points, spin-polarised): 22 s (bands at 28 k-points) and 54 s (bands at 150 k-points) on 16 vCPUs (Intel Xeon).", "Together these used 4.8 vCPU-hours."]}}